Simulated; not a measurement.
{"formula": "Ga2Te2Se", "space_group": "Cc", "property": "spin–orbit splittings at the band edges", "method": {"name": "r²SCAN with spin–orbit coupling", "program": "dft", "known_error": "In our tests on 11 semiconductors with no atom heavier than tellurium, r²SCAN's split-off energies were typically 5% under the measured ones (in Carrier and Wei, arXiv:cond-mat/0403409), while its gaps are usually too narrow, and its spin splittings have had only one test against measurement (Sakano et al., arXiv:1205.3005)."}, "notes": ["The bands, and so the gap, were made self-consistent with spin–orbit coupling, with no atom moved.", "Coordinates of k are in the reciprocal axes of the conventional cell.", "The remaining notes are on the crystal's structure and ground state.", "The gap in r²SCAN+rVV10 is typically 20 to 30% too narrow, by our tests.", "With spin–orbit coupling a gap in r²SCAN+rVV10 is usually too narrow, so it needn't be nearer the real one than the gap without."], "caution": "Some of these results are doubtful; see the notes after them.", "values": {"r²SCAN_gap_without_the_coupling_eV": 1.49, "r²SCAN_gap_with_the_coupling_eV": 1.31, "valence_top_at": "Γ", "conduction_bottom_at": "near k = (0.04, 0, 0.02)", "valence_spin_splitting_meV": 0, "valence_spin_splitting_coefficient_α_eV_Å": 0.19, "conduction_spin_splitting_meV": 29, "conduction_spin_splitting_coefficient_α_eV_Å": 0.56}, "measured": ["Measured on Ga2SeTe2 (defect zincblende with ordered vacancy planes, F-43m): band gap 1.22 eV (optical transmission and reflectance)."], "structure": {"cell": {"a": 12.297, "b": 7.06, "c": 7.907, "beta": 120.76}, "sites": [["Ga", "4a", 0, 0.057, 0], ["Ga", "4a", 0.1551, 0.3948, 0.4973], ["Te", "4a", 0.0133, 0.4159, 0.1093], ["Te", "4a", 0.3562, 0.3877, 0.1137], ["Se", "4a", 0.1992, 0.0888, 0.6331]], "relaxed_in": "r²SCAN+rVV10", "starting_structure": "a calculated one from the Open Quantum Materials Database"}, "ground_state": {"method": "r²SCAN+rVV10", "program": "dft", "energy_above_hull_meV_per_atom": 15, "magnetic_order": "none"}, "notes_on_the_results": {"notes": ["Without the coupling, the valence edge at Γ has three levels within 371 meV. With it, the second pair of levels there lies 163 meV lower than the first, and the third 648 meV lower. The closest fit to one threefold level has a split-off energy of 475 meV. That doesn't count as a value, since levels so far apart may be unrelated, and fit by chance.", "Without the coupling, the conduction edge isn't a threefold level that lies clear of the other bands, so it gets no split-off energy.", "Spins at the valence edge: the band's two branches lie within 1 meV of each other. Near Γ they part by 2αk, with a linear coefficient α of 0.19 eV Å roughly along [0 0 1], 0.13 along [0 1 0], and next to nothing at right angles to both. The spins mix Rashba's pattern with Dresselhaus's. Their component along any one axis makes up at most 83% of their squared length, with each direction of k weighted by its splitting squared. But the spin–orbit field that splits the branches keeps less to one axis than the spins do, since they follow it more fully along some axes than along others. The field's share, which is the largest α² over the sum of α² along α's three principal axes, is 68%, and counts as the overall share. Rashba's pattern makes up 68% of the spins' squared length, with the same weights.", "Spins at the conduction edge: the band's two branches lie 29 meV apart. The edge lies 0.038 Å⁻¹ from Γ, where time reversal makes them meet, and 5.3 meV lower than the band there. Near Γ they part by 2αk, with a linear coefficient α of 0.56 eV Å along [3 0 1], 0.40 along [0 1 0], and next to nothing at right angles to both. The edge's offset is partly in a direction with less splitting, and parts the levels only as 0.027 Å⁻¹ would at the largest α. The spins circle round the point at right angles to k, in Rashba's pattern. Their component along any one axis makes up at most 63% of their squared length, with each direction of k weighted by its splitting squared. Rashba's pattern makes up 98% of the spins' squared length, with the same weights."]}, "run_times": {"this_property": ["r²SCAN single point, 2 runs (10 atoms): 23 s (36 k-points) and 35 s (135 k-points) on 4 vCPUs (AMD EPYC).", "r²SCAN single point with band energies (10 atoms, 36 k-points, bands at 75 k-points): 13 s on 16 vCPUs (AMD EPYC).", "r²SCAN single point with band energies, 2 runs (10 atoms, 36 k-points): 17 s (bands at 15 k-points) and 18 s (bands at 22 k-points) on 4 vCPUs (AMD EPYC).", "r²SCAN+SOC single point with band energies (10 atoms, 36 k-points, with a search for the band edges over many further k-points): 65 s on 16 vCPUs (AMD EPYC).", "Together these used 27 vCPU-minutes."]}}